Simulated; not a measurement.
{"formula": "K2Pd3S4", "space_group": "Fddd", "property": "lattice thermal conductivity", "of": {"temperature_K": 300}, "method": {"name": "the phonons' Boltzmann equation with three-phonon, four-phonon and isotope scattering, and wave-like tunnelling between branches, on forces from r²SCAN", "program": "The DFT code, phono3py 4.13 and FourPhonon 1.3, with our own scripts for the force constants", "known_error": "In our test of r²SCAN near 300 K on 44 crystals that are bonded in three dimensions, it lay typically 13% above single crystals' measured values and 50% above polycrystals', and one in ten was off by a factor of 2."}, "notes": ["The crystal is taken as perfectly ordered, and any mixing of its elements on one kind of site, as in a solid solution, would usually lower the conductivity, and greatly if their masses differ widely.", "The conductivity is a mean over directions, for the perfect lattice as it is at 0 K, whether or not that survives to this temperature.", "The force constants were fitted to the forces in 78 randomly displaced supercells, with Born charges found by perturbation theory with r²SCAN.", "The strongest bonds set the cubic forces' share, which says little of a loosely held atom.", "The carriers' medians are weighted by the heat that each mode carries, and that of the free path needn't be the product of the other two. These medians follow whichever modes still carry the heat, so more scattering can raise them.", "The carriers' speed along a direction is only its part that way, and the figures that name no direction are of the mean.", "Branches are counted from the lowest at each wavevector.", "The phonons' mesh has 420 wavevectors, and a listed mode's share of the heat is that of all its equivalent wavevectors together. The modes nearest Γ also stand for the longer waves that the mesh misses, so their shares, and those of the lowest frequencies, depend on the mesh. The four-phonon rates are sampled at random, so the lifetime and share of a mode that is scattered mostly that way can be far off.", "Tunnelling between branches is in the conductivity, and is left out of the shares of the heat and of the medians.", "An element's sites are numbered in the order in which the structure lists them.", "Wavevectors q are in the reciprocal axes of the conventional cell.", "The remaining notes are on the crystal's structure and ground state.", "The gap in r²SCAN is typically 20 to 30% too narrow, by our tests."], "values": {"conductivity_W_per_m_K": 1.4, "conductivity_by_axis_W_per_m_K": {"a": 1.8, "b": 1.9, "c": 0.33}, "isotopically_pure_conductivity_W_per_m_K": 1.4, "conductivity_in_100_nm_grains_W_per_m_K": 1.2, "conductivity_by_axis_within_one_100_nm_grain_W_per_m_K": {"a": 1.7, "b": 1.8, "c": 0.28}, "frequency_below_which_heat_is_carried_in_100_nm_grains_cm-1": {"50%": 87, "90%": 163}, "percent_of_heat_by_the_lowest_three_branches_in_100_nm_grains": 25, "lattice_thermal_diffusivity_mm2_per_s": 0.83, "isochoric_heat_capacity_MJ_per_m3_K": 1.63, "heat_carriers": {"median_free_path_nm": 5.5, "median_speed_km_per_s": 1.6, "median_lifetime_ps": 3.5, "percent_of_heat_capacity_that_carries_half_the_heat": 5.6}, "heat_carriers_along_the_best_direction": {"median_speed_km_per_s": 1.4, "median_lifetime_ps": 3.5, "percent_of_heat_capacity_that_carries_half_the_heat": 3.6}, "heat_carriers_along_the_worst_direction": {"median_speed_km_per_s": 1.2, "median_lifetime_ps": 10, "percent_of_heat_capacity_that_carries_half_the_heat": 0.2}, "frequency_below_which_heat_is_carried_cm-1": {"50%": 84, "90%": 160}, "percent_of_heat_by_frequency_cm-1": {"0 to 20": 9, "20 to 40": 21, "40 to 60": 16, "60 to 80": 3, "80 to 100": 11, "100 to 120": 11, "120 to 140": 15, "140 to 160": 4, "160 to 180": 5, "180 to 200": 1, "over 200": 4}, "percent_of_heat_by_branch": {"1": 9, "2": 10, "3": 9, "4": 10, "5": 6, "6": 4, "7 to 54": 53}, "modes_that_carry_the_most_heat": [{"branch": 3, "at": "q = (0, 1/5, 0)", "equivalent_wavevectors": 2, "frequency_cm-1": 23, "speed_km_per_s": 3.6, "lifetime_ps": 16, "percent_of_heat": 1.5}, {"branch": 3, "at": "q = (0, 1/5, 1/3)", "equivalent_wavevectors": 4, "frequency_cm-1": 24, "speed_km_per_s": 3.3, "lifetime_ps": 11, "percent_of_heat": 1.4}, {"branch": 4, "at": "q = (1/7, 0, 0)", "equivalent_wavevectors": 2, "frequency_cm-1": 29, "speed_km_per_s": 3.6, "lifetime_ps": 10, "percent_of_heat": 1.3}, {"branch": 4, "at": "q = (1/7, 0, 1/3)", "equivalent_wavevectors": 4, "frequency_cm-1": 30, "speed_km_per_s": 3.4, "lifetime_ps": 7.0, "percent_of_heat": 1.2}, {"branch": 4, "at": "q = (1/7, 1/5, 0)", "equivalent_wavevectors": 4, "frequency_cm-1": 37, "speed_km_per_s": 3.2, "lifetime_ps": 8.6, "percent_of_heat": 1.2}, {"branch": 5, "at": "q = (1/7, 1/5, 2/3)", "equivalent_wavevectors": 8, "frequency_cm-1": 40, "speed_km_per_s": 3.1, "lifetime_ps": 5.5, "percent_of_heat": 1.0}, {"branch": 2, "at": "q = (0, 1/5, 1/3)", "equivalent_wavevectors": 4, "frequency_cm-1": 13, "speed_km_per_s": 1.8, "lifetime_ps": 21, "percent_of_heat": 0.8}, {"branch": 3, "at": "q = (0, 0, 1/3)", "equivalent_wavevectors": 2, "frequency_cm-1": 12, "speed_km_per_s": 2.6, "lifetime_ps": 26, "percent_of_heat": 0.8}], "heat_capacity_weighted_anharmonic_linewidth_percent_of_frequency": 3.4, "that_linewidth_without_four_phonon_scattering_percent": 1.7, "cubic_forces_at_classical_thermal_displacements_percent_of_harmonic": 22, "four_phonon_percent_of_heat_carrying_phonons_scattering": 22, "tunnelling_percent_of_conductivity": 12}, "structure": {"origin_choice": 2, "cell": {"a": 6.12, "b": 10.704, "c": 25.839}, "sites": [["K", "16g", 0.125, 0.125, 0.5467], ["Pd", "8a", 0.125, 0.125, 0.125], ["Pd", "16g", 0.125, 0.125, 0.3742], ["S", "32h", 0.1192, 0.2912, 0.0651]], "relaxed_in": "r²SCAN", "starting_structure": "a calculated one from the Materials Project"}, "ground_state": {"method": "r²SCAN", "program": "dft", "energy_above_hull_meV_per_atom": 0, "magnetic_order": "none"}, "notes_on_the_results": {"notes": ["The conductivity would be 36% higher without four-phonon scattering, and unchanged in the relaxation-time approximation.", "Our own correction for the longest sound waves, which phono3py's mesh samples poorly, gives 5% of the conductivity.", "The grains' walls are taken to scatter every phonon. The conductivity in grains includes 0.17 W/(m K) of tunnelling, which was calculated again with the walls' scattering added to the modes' widths. The values by axis within one grain include tunnelling.", "Tunnelling isn't calculated again for the mean values without four-phonon scattering and with one isotope of each element, but is held at 0.17 W/(m K).", "By the fitted force constants, the lowest optical mode at Γ is 26 cm⁻¹, moving the atoms mostly along b, with 69% of its kinetic energy on Pd (46% on Pd2 and 23% on Pd1) and 27% on S; and the lowest mode of the waves that double the cell, at the zone-boundary point q = (0, 0, 1), is 17 cm⁻¹, with 64% of its kinetic energy on Pd (43% on Pd2 and 22% on Pd1), 25% on S and 10% on K. Under 40 cm⁻¹ the fit can be off by tens of cm⁻¹, and can hide a weak instability. A mode can be low because its atoms are heavy, so these shares needn't show which atom is held most loosely.", "A separate calculation of its harmonic spectrum, by frozen waves, found no imaginary mode at its own wavevectors."]}, "run_times": {"this_property": ["Drawing of randomly displaced supercells: 2 s on 4 vCPUs (Intel Xeon).", "r²SCAN single point, 82 runs: from 9 s (54 atoms, 2×2×2 k-mesh) to 40 s (90 atoms, 6 k-points) on 16 vCPUs (AMD EPYC), summing to 28 min.", "r²SCAN DFPT permittivity and Born charges with their ground state (18 atoms, 75 k-points, further k-points of its own for the field's response): 30 s on 16 vCPUs (AMD EPYC).", "phono3py and FourPhonon, phonon Boltzmann transport with three-phonon scattering and randomly sampled four-phonon processes, after a fit of force constants to given forces (18 atoms, 420 three-phonon q-points): 7.2 min on 16 vCPUs (Intel Xeon).", "Together these used 9.6 vCPU-hours."]}}